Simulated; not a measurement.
{"formula": "CrSnF4", "space_group": "C2/c", "property": "phonon spectrum", "method": {"name": "harmonic phonons by finite displacements in r²SCAN+U", "program": "Our DFT code for the forces and phonopy 4.13 for the interpolation, with our own scripts for the force constants and sums", "known_error": "In our tests of r²SCAN, 11 of 136 crystals with a measured structure had an imaginary mode, and in 7 crystals whose lowest mode was at 20i to 73i cm⁻¹, VASP's lay within 9 cm⁻¹ of it."}, "notes": ["The force constants are from frozen waves at 6 distinct wavevectors, on a superlattice that is at least 11 Å across.", "The LO–TO splitting is from Born charges and ε∞ found by perturbation theory in our DFT code with PBEsol+U, on the crystal as relaxed in PBEsol+U, with a U of 2.8 eV on Cr, so the longitudinal modes and the highest frequency are less sure than the rest.", "The optical frequencies at Γ are without the shift of the longitudinal modes.", "The zone's boundary is listed only where a wave doubles the cell.", "The dispersion's lines are in the reciprocal axes of the conventional cell, and run from Γ up to the wave that doubles the primitive cell. A point with * is interpolated, which is least sure for the lowest branches, and can make a real mode imaginary. At ζ = 0 the longitudinal modes have their shift for that direction. A mode with * that lies below the lowest calculated one may be the interpolation's own error.", "A negative frequency is an imaginary one.", "Wavevectors q are in the reciprocal axes of the conventional cell. After ≡ comes the shortest equivalent one.", "The values leave out spin–orbit coupling.", "The remaining notes are on the crystal's structure and ground state.", "In our tests on five chlorides and bromides, the gap in r²SCAN with a U was up to 1.5 eV too narrow. We have tested no fluoride, whose gap may be several eV too narrow.", "r²SCAN+U can choose the wrong magnetic order, or give one to a crystal that really has none."], "caution": "Some of these results are doubtful; see the notes after them.", "structure": {"cell": {"a": 7.226, "b": 11.139, "c": 5.524, "beta": 127.89}, "sites": [["Cr", "4e", 0, 0.1029, 0.25], ["Sn", "4e", 0, 0.6322, 0.25], ["F", "8f", 0.157, 0.225, 0.1655], ["F", "8f", 0.2161, 0.0164, 0.7675]], "relaxed_in": "r²SCAN+U (U = 1 eV on Cr)", "starting_structure": "a calculated one from the Alexandria database"}, "values": {"has_imaginary_modes": true, "most_imaginary_frequency_cm-1": -88, "most_imaginary_at": "q = (1/2, 1/2, 0)", "highest_frequency_cm-1": 502, "optical_frequencies_at_gamma_cm-1": [-81, -28, -20, 70, 79, 80, 83, 108, 111, 117, 130, 149, 149, 153, 154, 161, 176, 181, 197, 216, 217, 223, 252, 262, 299, 328, 329, 398, 404, 408, 420, 426, 428], "highest_longitudinal_frequency_at_gamma_cm-1": 502, "frequencies_at_zone_boundary_cm-1": {"q = (1/2, 1/2, 0)": [-88, -28, 16, 37, 51, 67, 78, 82, 90, 103, 114, 117, 120, 136, 139, 149, 157, 159, 176, 179, 182, 209, 219, 236, 250, 252, 275, 307, 312, 343, 395, 403, 419, 424, 439, 467], "q = (1/2, 1/2, 1/2)": [-84, 42, 42, 64, 70, 79, 81, 92, 98, 101, 104, 110, 122, 123, 137, 145, 147, 158, 161, 175, 199, 204, 222, 237, 246, 262, 263, 298, 310, 342, 398, 406, 419, 420, 431, 473], "q = (1, 0, 0) ≡ (0, 1, 0)": [-74, -29, 51, 52, 78, 79, 85, 96, 98, 101, 111, 115, 121, 133, 133, 139, 140, 155, 171, 172, 200, 207, 212, 232, 235, 270, 284, 296, 313, 316, 398, 410, 411, 413, 467, 472], "q = (1, 0, 1/2)": [-71, -71, -30, -30, 63, 63, 66, 66, 92, 92, 114, 114, 125, 125, 131, 131, 156, 156, 177, 177, 210, 210, 227, 227, 251, 251, 299, 299, 312, 312, 404, 404, 408, 408, 454, 454], "q = (0, 0, 1/2)": [-49, -49, 33, 33, 64, 64, 82, 82, 88, 88, 106, 106, 128, 128, 131, 131, 159, 159, 181, 181, 203, 203, 236, 236, 251, 251, 293, 293, 360, 360, 405, 405, 410, 410, 417, 417]}, "dispersion_cm-1": {"(ζ, 0, 0)": {"ζ = 0": [-28, -20, 0, 0, 0, 44, 70, 79, 83, 108, 111, 117, 130, 143, 149, 152, 154, 161, 176, 181, 197, 214, 216, 217, 252, 262, 267, 305, 328, 329, 397, 404, 420, 426, 428, 464], "ζ = 1/2*": [-91, -59, 47, 50, 65, 69, 77, 87, 90, 100, 101, 115, 119, 138, 142, 147, 158, 166, 172, 177, 194, 195, 228, 235, 243, 258, 276, 307, 314, 335, 393, 416, 420, 428, 430, 464], "ζ = 1": [-74, -29, 51, 52, 78, 79, 85, 96, 98, 101, 111, 115, 121, 133, 133, 139, 140, 155, 171, 172, 200, 207, 212, 232, 235, 270, 284, 296, 313, 316, 398, 410, 411, 413, 467, 472]}, "(0, ζ, 0)": {"ζ = 0": [-81, -28, 0, 0, 0, 70, 79, 80, 83, 108, 111, 117, 130, 149, 149, 150, 153, 154, 161, 176, 181, 197, 216, 223, 252, 252, 262, 299, 328, 329, 397, 408, 420, 425, 428, 486], "ζ = 1/2*": [-76, -31, 12, 48, 60, 65, 75, 88, 90, 99, 113, 115, 129, 139, 142, 145, 150, 157, 159, 182, 189, 199, 222, 223, 240, 267, 268, 307, 316, 320, 394, 411, 415, 420, 446, 483], "ζ = 1": [-74, -29, 51, 52, 78, 79, 85, 96, 98, 101, 111, 115, 121, 133, 133, 139, 140, 155, 171, 172, 200, 207, 212, 232, 235, 270, 284, 296, 313, 316, 398, 410, 411, 413, 467, 472]}, "(0, 0, ζ)": {"ζ = 0": [-28, -20, 0, 0, 0, 70, 71, 79, 83, 101, 111, 117, 124, 130, 149, 151, 154, 161, 176, 181, 197, 216, 217, 223, 252, 262, 279, 327, 328, 329, 397, 404, 415, 420, 426, 428], "ζ = 1/4*": [-57, -27, 17, 53, 64, 65, 75, 77, 94, 94, 96, 104, 124, 126, 138, 154, 159, 165, 167, 181, 191, 211, 224, 233, 251, 252, 284, 310, 338, 358, 400, 406, 413, 414, 422, 425], "ζ = 1/2": [-49, -49, 33, 33, 64, 64, 82, 82, 88, 88, 106, 106, 128, 128, 131, 131, 159, 159, 181, 181, 203, 203, 236, 236, 251, 251, 293, 293, 360, 360, 405, 405, 410, 410, 417, 417]}}, "density_of_states": {"bin_width_cm-1": 40, "percent_of_modes": [3, 10, 15, 14, 10, 8, 7, 5, 4, 3, 11, 3, 0], "percent_imaginary": 5.5}, "mean_frequency_cm-1": null, "zero_point_energy_meV_per_atom": null, "vibrational_entropy_J_per_K_mol_atoms": null, "isochoric_heat_capacity_J_per_K_mol_atoms": null}, "ground_state": {"method": "r²SCAN+U", "program": "our DFT code", "energy_above_hull_meV_per_atom": 159, "magnetic_order": "ferromagnetic"}, "notes_on_the_results": {"notes": ["There are imaginary modes at 6 of the 6 wavevectors that were calculated. The lowest calculated mode is 88i cm⁻¹ at q = (1/2, 1/2, 0). It has 76% of its kinetic energy on F and 22% on Sn. F moves furthest. So the crystal would distort at 0 K, unless zero-point motion prevents it. Heat can make such a structure stable, which harmonic phonons can't show.", "The sums over the modes don't count as values, since they need every mode to be real. With every imaginary mode, which is 5.5% of all, taken as a real one of the same size, the sums over the zone give a mean frequency of 200 cm⁻¹, a zero-point energy of 37.3 meV per atom, and at 298 K an entropy of 33.1 and a heat capacity of 22.6 J/(K·mol of atoms). The lowest gap in the spectrum runs from 365 to 385 cm⁻¹.", "The forces are those of its calculated ferromagnetic order at 0 K.", "The remaining notes are on the crystal's structure and ground state.", "Another structure of this formula, one from Alexandria in space group C2/c too but with its atoms arranged differently, lies 76 meV per atom below the crystal."]}, "run_times": {"this_property": ["Our DFT code, r²SCAN+U single point, 85 runs (spin-polarised): from 25 s (12 atoms, 192 k-points) to 2.2 min (24 atoms, 96 k-points) on 16 vCPUs (Intel Xeon), summing to 98 min.", "Our DFT code, PBEsol+U single point, 4 runs (12 atoms, spin-polarised): from 8 s to 11 s (both of those: 48 k-points) on 4 vCPUs, summing to 35 s.", "Our DFT code, PBEsol+U search for the lowest filling of the orbitals, 2 runs (12 atoms, 16 k-points, spin-polarised, light settings): 6 s each on 4 vCPUs (Intel Xeon).", "Our DFT code, PBEsol+U relaxation (12 atoms, 48 k-points, spin-polarised, 8 steps): 27 s on 4 vCPUs (Intel Xeon).", "Our DFT code, PBEsol+U relaxation (12 atoms, 224 k-points, spin-polarised, 2 steps): 16 s on 16 vCPUs (Intel Xeon).", "Our DFT code, PBEsol+U single point with band energies, 2 runs (12 atoms, 224 k-points, spin-polarised): 19 s (bands at 96 k-points) and 19 s (bands at 17 k-points) on 16 vCPUs (Intel Xeon).", "Our DFT code, PBEsol+U DFPT permittivity and Born charges with their ground state (12 atoms, 90 k-points, further k-points of its own for the field's response, spin-polarised): 43 s on 16 vCPUs (Intel Xeon).", "phonopy, phonon spectrum and thermal properties from given force constants (12 atoms): 6 s on 4 vCPUs (AMD EPYC).", "phonopy, phonon density of states from given force constants (12 atoms): 3 s on 4 vCPUs (AMD EPYC).", "phonopy, phonon dispersion from given force constants (12 atoms): 1 s on 4 vCPUs (AMD EPYC).", "Together these used 27 vCPU-hours."]}}